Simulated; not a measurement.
{"formula": "La12Zn5In", "space_group": "Immm", "property": "electric field gradients and quadrupole couplings", "method": {"name": "r²SCAN", "program": "dft", "known_error": "In our tests on 74 crystals, 83 quadrupole couplings of various elements lay typically 10% from the measured ones, and within 25% four times in five, though small ones can be far off."}, "notes": ["The gradients are for atoms at rest. Vzz is the tensor's principal value of largest size. A coupling is the size of eQVzz/h, for the isotope's tabulated quadrupole moment Q (Stone, IAEA, INDC(NDS)-0833, 2021). A site's number counts its element's sites in the structure's order.", "Spin–orbit coupling is left out, which can move the gradients at and beside In. In our tests it moved some heavy elements' by next to nothing, and Bi's in Bi₂Se₃ by over half."], "caution": "Some of these results are doubtful; see the notes after them.", "structure": {"cell": {"a": 9.582, "b": 10.068, "c": 11.655}, "sites": [["La", "8l", 0, 0.2, 0.213], ["La", "8m", 0.2802, 0, 0.3191], ["La", "8n", 0.2872, 0.1876, 0], ["Zn", "2a", 0, 0, 0], ["Zn", "4g", 0, 0.3716, 0], ["Zn", "4j", 0.5, 0, 0.1241], ["In", "2c", 0.5, 0.5, 0]], "relaxed_in": "r²SCAN", "starting_structure": "a calculated one from the Alexandria database"}, "values": {"sites": {"La1": {"Vzz_1e21_V_per_m2": -11.8, "asymmetry": 0.85, "isotope": "139La", "quadrupole_coupling_size_MHz": 58.6, "highest_NQR_line_MHz": 11.6}, "La2": {"Vzz_1e21_V_per_m2": -12.6, "asymmetry": 0.66, "isotope": "139La", "quadrupole_coupling_size_MHz": 62.9, "highest_NQR_line_MHz": 12.9}, "La3": {"Vzz_1e21_V_per_m2": -5.9, "asymmetry": 0.31, "isotope": "139La", "quadrupole_coupling_size_MHz": 29.4, "highest_NQR_line_MHz": 6.23}, "Zn1": {"Vzz_1e21_V_per_m2": 1.68, "asymmetry": 0.17, "isotope": "67Zn", "quadrupole_coupling_size_MHz": 4.94, "highest_NQR_line_MHz": 1.48}, "Zn2": {"Vzz_1e21_V_per_m2": 2.28, "asymmetry": 0.85, "isotope": "67Zn", "quadrupole_coupling_size_MHz": 6.74, "highest_NQR_line_MHz": 1.83}, "Zn3": {"Vzz_1e21_V_per_m2": 3.0, "asymmetry": 0.49, "isotope": "67Zn", "quadrupole_coupling_size_MHz": 8.85, "highest_NQR_line_MHz": 2.55}, "In": {"Vzz_1e21_V_per_m2": -6.5, "asymmetry": 0.73, "Vzz_axis": "along a", "isotope": "115In", "quadrupole_coupling_size_MHz": 121, "highest_NQR_line_MHz": 19.3}}}, "ground_state": {"method": "r²SCAN", "program": "dft", "energy_above_hull_meV_per_atom": 47, "magnetic_order": "none"}, "notes_on_the_results": {"notes": ["By Löwdin's projections, In's p orbital along the axis of Vzz holds 0.85 electrons, and the two across it 0.84 each on average. These counts move charge from anions to cations, so they compare only between sites with like neighbours, and to about 0.03 electron. In our tests an imbalance of under 0.2 electron followed the gradient poorly.", "At La1, La2, La3, Zn1, Zn2 and Zn3, a coarser mesh of k-points may change the gradient by up to a quarter, or by 0.04 × 10²¹ V/m² where it is small.", "Where the asymmetry is near 1, Vzz's sign and axis say little."]}, "run_times": {"this_property": ["r²SCAN single point with electric field gradients, 2 runs (18 atoms): 47 s (192 k-points) and 85 s (7×7×7 k-mesh) on 16 vCPUs (Intel Xeon).", "r²SCAN single point (18 atoms, 192 k-points): 61 s on 16 vCPUs (Intel Xeon).", "Together these used 51 vCPU-minutes."]}}